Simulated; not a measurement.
{"formula": "Sc3Ru2Pd", "space_group": "P4/mmm", "property": "plasma frequency and Fermi velocity", "method": {"name": "r²SCAN", "program": "The DFT code and BoltzTraP2 26.3.1", "known_error": "In our tests on 28 metals, its plasma frequencies missed the measured ones by 13% in the median and were mostly too high, most of all in the magnets Fe and FeSn, at 1.7 and 2.6 times the measured."}, "notes": ["BoltzTraP2 interpolated the bands from 1265 irreducible k-points. The sums over the Fermi surface are at 300 K, without spin–orbit coupling. The plasma frequency is Drude's, unscreened. All electrons are taken to have one mean free path λ, which isn't calculated. Correlations that make electrons heavier are left out."], "structure": {"cell": {"a": 3.232, "c": 9.615}, "sites": [["Sc", "1a", 0, 0, 0], ["Sc", "2g", 0, 0, 0.3225], ["Ru", "2h", 0.5, 0.5, 0.1686], ["Pd", "1d", 0.5, 0.5, 0.5]], "relaxed_in": "r²SCAN", "starting_structure": "a calculated one from the Open Quantum Materials Database"}, "values": {"plasma_frequency_eV": 4.77, "rms_fermi_velocity_1e5_m_per_s": 6.16, "resistivity_times_mean_free_path_1e-16_ohm_m2": 14.3, "lowest_plasma_frequency_eV": 4.66, "highest_plasma_frequency_eV": 4.98, "resistivity_times_mean_free_path_along_best_axis_1e-16_ohm_m2": 14.2, "resistivity_times_mean_free_path_along_worst_axis_1e-16_ohm_m2": 14.4}, "ground_state": {"method": "r²SCAN", "program": "dft", "energy_above_hull_meV_per_atom": 0, "magnetic_order": "none"}, "notes_on_the_results": {"notes": ["The plasma frequency is 4.66 eV in the ab plane and 4.98 along c, with a root mean square of 4.77. On their own k-mesh, these sums have 0.38 states per eV and atom at the Fermi level.", "The resistivity times λ is 14.2 × 10⁻¹⁶ Ω m² in the ab plane and 14.4 along c, with a harmonic mean of 14.3."]}, "run_times": {"this_property": ["r²SCAN single point with band energies, 5 runs (6 atoms, 432 k-points): from 12 s (bands at 84 k-points) to 28 s (bands at 320 k-points) on 4 vCPUs (AMD EPYC), summing to 1.9 min.", "r²SCAN single point with band energies, 2 runs (6 atoms, 432 k-points): 10 s (bands at 480 k-points) and 19 s (bands at 1,265 k-points) on 16 vCPUs.", "BoltzTraP2, band interpolation and Boltzmann transport, 4 runs (6 atoms): from 10 s (7 bands, 84 irreducible k-points) to 22 s (6 bands, 1,265 irreducible k-points) on 4 vCPUs (AMD EPYC), summing to 60 s.", "Together these used 19 vCPU-minutes."]}}